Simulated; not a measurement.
{"material": "amorphous SiO₂/largely crystalline HfO₂ with an oxide layer of 75% Ti and 25% Ta", "family": "dipole layers between amorphous silica and largely crystalline hafnia", "design": {"dopant": "Ti", "codopant": "Ta", "share": 25}, "added_cations_1e14_per_cm2": {"Ta": 1.81, "Ti": 5.44}, "method": "Learned potentials made this structure. NEP89 quenched the two films, and PET-MAD relaxed them, and then, with every mass set to 25 u, melted the middle of the stack at 5000 K, held it at 3200 K for 4.5 ps, cooled it to 1400 K in 9 ps and then to 100 K, and relaxed it. r²SCAN at 500 eV (PAW, Γ point, dipole correction) then relaxed it for up to 12 steps, towards 0.12 eV/Å. Atoms tagged 0 stayed where the potentials put them, and those tagged 2 moved as one body. The undoped stacks' and crystalline oxides' values were calculated beforehand in the DFT code, with the same PAW files. A threshold shift is the vacuum step of a blank, which is the same stack with a layer of HfO₂, less this stack's.", "check_against_measurements": "This method missed its check: for six elements, differences between mean shifts were 0.32 V off, where 0.25 was allowed and predicting no change gives 0.44. That supports a large change's direction, and not its size. The other quantities are unchecked. Measured with Ti alone, in other stacks: about +0.25 V for 1 nm of its oxide (Maeng et al., Applied Physics Letters 96, 082905, 2010).", "limits": "There is no silicon channel, gate metal or fixed charge, and the layer was put at the interface by hand. The potentials have no explicit long-range electrostatics. PET-MAD's energies favour large dipoles more than r²SCAN's do, so it probably exaggerates differences between layers. The slab's free faces can set its gap. The melt's height is fixed by an assumed volume for each oxide, which the added thickness mostly repeats.", "note": "This is one small glass. Its step scatters from glass to glass by 0.6 to 1.2 V, depending on the layer, so only the mean of many is a prediction. A state's shares are as the DFT code divides it among the atoms, and another division would give other shares.", "zero_of_the_shifts": "The blank only adds HfO₂ to HfO₂, which should shift nothing, yet its vacuum step lies 0.26 ± 0.05 V from that of the stack with no layer, for an unknown cause. So the zero of these shifts is unsure by about that much, and those from the blank were mostly more negative than the measured ones.", "threshold_shift_of_all_cells_V": {"mean": -0.002, "standard_error": 0.066, "cells": 128, "mean_from_the_stack_with_no_layer": 0.263}, "r2SCAN": {"vacuum_step_hafnia_less_silica_eV": -2.156, "slab_gap_eV": 2.96, "highest_filled_state_shares": {"O": 0.94, "Si": 0.0, "Hf": 0.02, "Ta": 0.0, "Ti": 0.03}, "lowest_empty_state_shares": {"O": 0.22, "Si": 0.0, "Hf": 0.04, "Ta": 0.05, "Ti": 0.69}, "threshold_shift_V": -0.23, "largest_force_left_eV_per_angstrom": 0.077, "dopants": {"Ta": {"effective_coordination_number": 6.01, "oxygen_bond_angstrom": 2.01, "share_of_its_oxygens_on_Si": 0.38, "share_of_its_oxygens_on_Hf": 0.54}, "Ti": {"effective_coordination_number": 4.4, "oxygen_bond_angstrom": 1.87, "share_of_its_oxygens_on_Si": 0.36, "share_of_its_oxygens_on_Hf": 0.56}}, "Si_O_Si_bridges": 40, "oxygens_on_one_Si": 16, "O_O_bonds": 0}, "structure_from_the_learned_potentials": {"cell_angstrom": [10.5, 10.5, 29.0], "elements": "O Si Si Si O O O Si O O O Si Si O Si O Si Si Si O Si O O Si O O O Si Si O O O O O Si O O Si O O Si O O O O Si O O Si O O O O Si O Si O O O Si Si O O Si O O O O O O O O Hf O O Hf O O O O Hf O O Hf Hf O Hf O O O Hf O Hf O O O O O Hf O Hf O O O Hf O O Hf O O Hf Hf O O Hf O O O O Hf Hf O O O O Hf O Hf O O Hf O O O Hf O O O Hf O Hf O O Hf Ta O O O O Ti O O O O O O Ta O O Ti O O O Ti O Ti Ti Ti O", "tags": "1110001111100100011011100101100111000101100000110010101100000111001000012121221112122112221111122121211122121111212222112211112222121122222211211111111111111111111111111", "positions_angstrom": [[2.211, 5.156, 11.204], [3.21, 3.88, 11.32], [6.348, 7.451, 9.257], [1.159, 3.825, 6.023], [6.919, 7.622, 6.039], [6.469, 1.469, 6.26], [10.13, 3.985, 9.884], [9.535, 2.575, 10.46], [1.197, 0.134, 10.831], [7.838, 2.038, 13.318], [5.463, 8.662, 9.802], [8.874, 3.632, 6.348], [10.361, 4.846, 8.524], [1.48, 0.754, 13.368], [3.841, 4.795, 5.827], [1.033, 4.197, 7.61], [7.846, 0.888, 6.938], [7.248, 1.051, 10.016], [4.662, 10.034, 9.955], [4.77, 3.497, 5.428], [6.598, 7.126, 12.27], [9.796, 1.227, 9.605], [10.389, 2.264, 11.822], [8.081, 8.376, 6.922], [1.217, 0.791, 8.26], [6.051, 5.997, 13.309], [1.856, 8.238, 7.44], [5.087, 10.101, 15.107], [0.396, 0.069, 9.414], [8.982, 2.022, 6.642], [10.392, 9.069, 8.892], [3.949, 4.452, 12.716], [5.534, 8.333, 12.428], [7.71, 0.064, 11.247], [2.26, 1.358, 7.157], [3.602, 4.779, 7.426], [3.718, 9.927, 8.65], [7.94, 2.83, 14.763], [2.317, 4.683, 5.234], [7.887, 2.528, 10.44], [3.626, 2.221, 16.214], [7.567, 8.204, 8.482], [1.594, 2.268, 6.008], [10.159, 4.002, 5.397], [4.715, 6.122, 5.505], [6.066, 3.047, 6.311], [2.927, 7.708, 12.417], [5.614, 0.865, 9.951], [0.318, 7.854, 7.916], [0.245, 6.421, 8.69], [3.885, 9.996, 11.39], [8.157, 9.908, 6.381], [6.689, 3.856, 14.674], [4.162, 3.597, 8.368], [5.44, 5.349, 16.466], [4.032, 8.875, 12.569], [7.372, 3.883, 5.787], [3.384, 2.216, 7.969], [7.768, 0.681, 8.523], [3.17, 9.232, 7.274], [5.41, 7.195, 6.515], [4.111, 3.834, 9.964], [6.702, 6.666, 10.658], [1.294, 1.393, 11.901], [5.585, 6.609, 8.03], [2.811, 0.039, 6.381], [2.518, 2.425, 11.536], [9.612, 7.793, 6.795], [8.996, 4.578, 7.671], [4.389, 8.449, 6.583], [5.712, 3.369, 7.883], [3.932, 9.517, 14.092], [4.238, 10.477, 23.337], [2.103, 1.7, 16.312], [5.71, 10.478, 21.952], [0.798, 10.185, 14.861], [2.945, 8.735, 23.709], [8.23, 6.977, 21.758], [0.308, 8.408, 14.11], [8.231, 8.525, 15.743], [0.436, 5.207, 18.452], [8.233, 3.478, 21.759], [7.027, 8.775, 19.97], [4.238, 3.478, 23.34], [6.822, 5.231, 22.243], [1.896, 8.7, 20.086], [0.564, 1.844, 17.812], [5.705, 6.979, 21.95], [0.139, 1.728, 23.76], [0.138, 8.729, 23.762], [8.311, 10.439, 16.266], [1.704, 3.54, 18.198], [8.41, 3.424, 19.51], [7.084, 1.661, 20.067], [1.898, 5.218, 20.105], [2.984, 10.479, 21.751], [5.386, 8.727, 23.765], [9.561, 1.615, 19.358], [9.49, 3.478, 23.34], [4.358, 5.191, 19.251], [1.571, 5.232, 22.238], [1.931, 1.78, 20.098], [8.011, 7.774, 12.755], [1.398, 0.021, 18.415], [1.575, 1.73, 22.236], [0.454, 6.981, 21.947], [7.057, 5.26, 20.001], [6.825, 1.728, 22.245], [4.492, 1.834, 20.043], [9.317, 9.78, 17.906], [8.402, 10.407, 19.63], [8.336, 6.972, 19.629], [5.71, 3.479, 21.953], [9.54, 5.15, 19.922], [1.574, 8.73, 22.235], [0.459, 10.48, 21.946], [0.136, 5.23, 23.762], [5.383, 5.229, 23.766], [4.199, 2.665, 17.734], [3.126, 3.423, 19.599], [9.488, 6.979, 23.339], [8.236, 10.472, 21.759], [9.707, 3.624, 17.87], [9.627, 8.7, 20.08], [4.517, 0.036, 18.333], [3.003, 0.02, 19.679], [2.982, 3.48, 21.756], [9.493, 10.476, 23.339], [8.196, 5.231, 23.713], [8.199, 1.73, 23.714], [2.556, 7.08, 16.319], [2.942, 5.234, 23.709], [6.932, 0.023, 18.053], [6.684, 3.446, 18.292], [6.823, 8.729, 22.243], [2.978, 6.988, 21.753], [0.457, 3.481, 21.947], [2.946, 1.731, 23.708], [4.235, 6.98, 23.338], [5.386, 1.728, 23.765], [0.423, 8.661, 18.509], [1.727, 6.945, 18.276], [8.196, 8.728, 23.716], [3.218, 6.976, 19.641], [5.593, 8.775, 18.275], [6.479, 10.326, 14.291], [9.152, 6.179, 14.834], [9.429, 3.472, 14.868], [9.186, 10.297, 14.139], [10.432, 5.005, 14.934], [10.229, 0.798, 16.21], [1.607, 8.796, 16.305], [6.671, 7.03, 18.235], [5.467, 9.101, 16.331], [4.056, 7.505, 17.714], [4.58, 1.004, 15.703], [5.106, 4.873, 14.626], [3.919, 3.457, 15.212], [1.051, 5.41, 13.588], [7.786, 0.293, 13.068], [3.514, 6.244, 14.703], [1.066, 5.574, 16.346], [4.444, 8.623, 19.86], [9.059, 7.922, 14.282], [7.664, 1.808, 15.973], [2.59, 5.952, 12.837], [5.656, 1.638, 18.674], [5.926, 5.205, 18.246], [9.717, 6.951, 18.144]]}, "structure_after_r2SCAN": {"cell_angstrom": [10.5, 10.5, 29.0], "elements": "O Si Si Si O O O Si O O O Si Si O Si O Si Si Si O Si O O Si O O O Si Si O O O O O Si O O Si O O Si O O O O Si O O Si O O O O Si O Si O O O Si Si O O Si O O O O O O O O Hf O O Hf O O O O Hf O O Hf Hf O Hf O O O Hf O Hf O O O O O Hf O Hf O O O Hf O O Hf O O Hf Hf O O Hf O O O O Hf Hf O O O O Hf O Hf O O Hf O O O Hf O O O Hf O Hf O O Hf Ta O O O O Ti O O O O O O Ta O O Ti O O O Ti O Ti Ti Ti O", "tags": "1110001111100100011011100101100111000101100000110010101100000111001000012121221112122112221111122121211122121111212222112211112222121122222211211111111111111111111111111", "positions_angstrom": [[2.149, 5.067, 10.994], [3.132, 3.793, 11.2], [6.342, 7.452, 9.239], [1.159, 3.825, 6.023], [6.919, 7.622, 6.039], [6.469, 1.469, 6.26], [10.094, 3.99, 9.884], [9.497, 2.575, 10.439], [1.114, 0.081, 10.824], [7.663, 1.647, 13.08], [5.5, 8.684, 9.811], [8.874, 3.632, 6.348], [10.361, 4.846, 8.524], [1.403, 0.719, 13.311], [3.841, 4.795, 5.827], [1.033, 4.197, 7.61], [7.846, 0.888, 6.938], [7.22, 1.032, 9.991], [4.654, 10.031, 9.945], [4.77, 3.497, 5.428], [6.439, 7.031, 12.199], [9.796, 1.26, 9.561], [10.339, 2.26, 11.807], [8.081, 8.376, 6.922], [1.217, 0.791, 8.26], [6.042, 5.835, 13.226], [1.856, 8.238, 7.44], [4.92, 9.872, 14.906], [0.363, 0.07, 9.384], [8.982, 2.022, 6.642], [10.392, 9.069, 8.892], [3.821, 4.382, 12.579], [5.182, 8.021, 12.343], [7.722, -0.11, 11.046], [2.26, 1.358, 7.157], [3.602, 4.779, 7.426], [3.718, 9.927, 8.65], [7.696, 2.532, 14.455], [2.317, 4.683, 5.234], [7.854, 2.492, 10.451], [3.458, 1.97, 15.943], [7.567, 8.204, 8.482], [1.594, 2.268, 6.008], [10.159, 4.002, 5.397], [4.715, 6.122, 5.505], [6.066, 3.047, 6.311], [2.572, 7.682, 12.216], [5.584, 0.875, 9.982], [0.318, 7.854, 7.916], [0.245, 6.421, 8.69], [3.817, 9.952, 11.343], [8.157, 9.908, 6.381], [6.383, 3.482, 14.307], [4.162, 3.597, 8.368], [5.273, 5.06, 16.198], [3.766, 8.745, 12.432], [7.372, 3.883, 5.787], [3.384, 2.216, 7.969], [7.768, 0.681, 8.523], [3.17, 9.232, 7.274], [5.41, 7.195, 6.515], [4.15, 3.786, 9.955], [6.642, 6.596, 10.608], [1.215, 1.356, 11.853], [5.585, 6.609, 8.03], [2.811, 0.039, 6.381], [2.445, 2.351, 11.427], [9.612, 7.793, 6.795], [8.996, 4.578, 7.671], [4.389, 8.449, 6.583], [5.712, 3.369, 7.883], [3.67, 9.349, 13.97], [4.049, 10.166, 23.012], [1.986, 1.296, 16.076], [5.521, 10.167, 21.627], [0.732, 10.074, 14.743], [2.756, 8.424, 23.384], [8.041, 6.665, 21.432], [0.255, 8.264, 13.96], [8.161, 8.281, 15.555], [0.234, 4.908, 18.127], [8.044, 3.166, 21.434], [6.822, 8.487, 19.645], [4.049, 3.167, 23.014], [6.633, 4.919, 21.918], [1.706, 8.371, 19.775], [0.424, 1.574, 17.649], [5.516, 6.668, 21.624], [-0.05, 1.416, 23.435], [-0.051, 8.418, 23.437], [8.166, 10.226, 16.017], [1.561, 3.29, 17.832], [8.218, 3.127, 19.216], [6.887, 1.358, 19.757], [1.704, 4.901, 19.791], [2.796, 10.168, 21.426], [5.197, 8.415, 23.44], [9.377, 1.324, 19.128], [9.301, 3.166, 23.015], [4.174, 4.897, 18.962], [1.382, 4.921, 21.913], [1.718, 1.515, 19.729], [7.74, 7.938, 12.643], [1.22, -0.289, 18.173], [1.386, 1.419, 21.911], [0.265, 6.67, 21.622], [6.871, 4.951, 19.703], [6.636, 1.417, 21.92], [4.292, 1.518, 19.74], [9.171, 9.529, 17.64], [8.218, 10.108, 19.327], [8.164, 6.673, 19.311], [5.521, 3.168, 21.628], [9.346, 4.87, 19.609], [1.385, 8.419, 21.91], [0.27, 10.168, 21.621], [-0.052, 4.918, 23.437], [5.194, 4.918, 23.44], [4.02, 2.409, 17.466], [2.954, 3.141, 19.271], [9.299, 6.667, 23.014], [8.047, 10.161, 21.434], [9.534, 3.3, 17.611], [9.42, 8.381, 19.782], [4.348, -0.265, 18.036], [2.84, -0.293, 19.366], [2.794, 3.169, 21.43], [9.304, 10.165, 23.014], [8.007, 4.919, 23.388], [8.01, 1.419, 23.389], [2.309, 6.833, 16.041], [2.754, 4.923, 23.384], [6.757, -0.252, 17.75], [6.508, 3.149, 18.0], [6.634, 8.417, 21.918], [2.789, 6.676, 21.428], [0.268, 3.169, 21.622], [2.757, 1.42, 23.383], [4.046, 6.669, 23.013], [5.198, 1.417, 23.44], [0.247, 8.362, 18.21], [1.539, 6.612, 17.976], [8.007, 8.416, 23.39], [3.025, 6.666, 19.33], [5.409, 8.457, 17.99], [6.31, 10.03, 14.092], [8.939, 5.996, 14.38], [9.126, 3.298, 14.549], [9.094, 10.074, 13.971], [10.18, 4.798, 14.579], [10.06, 0.625, 16.024], [1.404, 8.556, 16.178], [6.491, 6.723, 17.941], [5.281, 8.814, 16.076], [3.861, 7.204, 17.42], [4.514, 0.813, 15.492], [4.921, 4.645, 14.348], [3.656, 3.246, 14.975], [0.844, 5.245, 13.274], [7.658, -0.119, 12.857], [3.326, 6.085, 14.439], [0.789, 5.338, 16.012], [4.242, 8.33, 19.567], [8.99, 7.805, 14.07], [7.481, 1.576, 15.728], [2.381, 5.896, 12.63], [5.471, 1.334, 18.363], [5.744, 4.899, 17.961], [9.53, 6.657, 17.826]]}, "run_times": ["melt and quench of 2 cells with the learned potential PET-MAD, 64 runs (169 atoms): 2,321 to 8,262 s each on 4 vCPUs (AMD EPYC, Intel Xeon).", "r²SCAN relaxation, 128 runs (169 atoms): 108 to 1,834 s each on 16 vCPUs (AMD EPYC, Intel Xeon).", "HSE06 single point, 4 runs (169 atoms): 456 to 996 s each on 16 vCPUs (AMD EPYC, Intel Xeon)."]}